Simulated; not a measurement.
{"formula": "Zn2In2S5", "space_group": "P6_3mc", "property": "lattice thermal conductivity", "of": {"temperature_K": 300}, "method": {"name": "the phonons' Boltzmann equation with three-phonon, four-phonon and isotope scattering, and wave-like tunnelling between branches, on forces from r²SCAN+rVV10", "program": "The DFT code, phono3py 4.13 and FourPhonon 1.3, with our own scripts for the force constants", "known_error": "In our test of r²SCAN+rVV10 near 300 K on 14 crystals of layers or chains, and none of molecules, it was typically a factor of 1.4 from the measured value, and mostly too high."}, "notes": ["The crystal is taken as perfectly ordered, and any mixing of its elements on one kind of site, as in a solid solution, would usually lower the conductivity, and greatly if their masses differ widely.", "The conductivity is a mean over directions, for the perfect lattice as it is at 0 K, whether or not that survives to this temperature.", "The force constants were fitted to the forces in 78 randomly displaced supercells, with Born charges found by perturbation theory with r²SCAN.", "Across weak bonds the value is the least sure: in three layered crystals, other random supercells moved it by 11 to 24%, and the ratio of the best direction to the worst by up to 37%.", "The strongest bonds set the cubic forces' share, which says little of a loosely held atom.", "The carriers' medians are weighted by the heat that each mode carries, and that of the free path needn't be the product of the other two. These medians follow whichever modes still carry the heat, so more scattering can raise them.", "The carriers' speed along a direction is only its part that way, and the figures that name no direction are of the mean.", "Branches are counted from the lowest at each wavevector.", "The phonons' mesh has 363 wavevectors, and a listed mode's share of the heat is that of all its equivalent wavevectors together. The modes nearest Γ also stand for the longer waves that the mesh misses, so their shares, and those of the lowest frequencies, depend on the mesh.", "Tunnelling between branches is in the conductivity, and is left out of the shares of the heat and of the medians.", "An element's sites are numbered in the order in which the structure lists them.", "Wavevectors q are in the reciprocal axes of the conventional cell."], "caution": "Some of these results are doubtful; see the notes after them.", "values": {"conductivity_W_per_m_K": 3.3, "conductivity_by_axis_W_per_m_K": {"a": 4.2, "b": 4.2, "c": 1.7}, "isotopically_pure_conductivity_W_per_m_K": 3.4, "conductivity_in_100_nm_grains_W_per_m_K": 2.3, "conductivity_by_axis_within_one_100_nm_grain_W_per_m_K": {"a": 3.0, "b": 3.0, "c": 0.76}, "frequency_below_which_heat_is_carried_in_100_nm_grains_cm-1": {"50%": 65, "90%": 116}, "percent_of_heat_by_the_lowest_three_branches_in_100_nm_grains": 18, "lattice_thermal_diffusivity_mm2_per_s": 1.9, "isochoric_heat_capacity_MJ_per_m3_K": 1.73, "heat_carriers": {"median_free_path_nm": 31, "median_speed_km_per_s": 2.1, "median_lifetime_ps": 15, "percent_of_heat_capacity_that_carries_half_the_heat": 1.1}, "heat_carriers_along_the_best_direction": {"median_speed_km_per_s": 1.8, "median_lifetime_ps": 11, "percent_of_heat_capacity_that_carries_half_the_heat": 0.93}, "heat_carriers_along_the_worst_direction": {"median_speed_km_per_s": 1.9, "median_lifetime_ps": 73, "percent_of_heat_capacity_that_carries_half_the_heat": 0.04}, "frequency_below_which_heat_is_carried_cm-1": {"50%": 44, "90%": 104}, "percent_of_heat_by_frequency_cm-1": {"0 to 20": 15, "20 to 40": 20, "40 to 60": 26, "60 to 80": 15, "80 to 100": 13, "100 to 120": 6, "120 to 140": 2, "over 140": 4}, "percent_of_heat_by_branch": {"1": 9, "2": 14, "3": 7, "4": 6, "5": 6, "6": 3, "7 to 54": 54}, "modes_that_carry_the_most_heat": [{"branch": 2, "at": "q = (1/11, 0, 1/3)", "equivalent_wavevectors": 12, "frequency_cm-1": 24, "speed_km_per_s": 2.3, "lifetime_ps": 60, "percent_of_heat": 6.8}, {"branch": 2, "at": "q = (1/11, 0, 0)", "equivalent_wavevectors": 6, "frequency_cm-1": 23, "speed_km_per_s": 2.3, "lifetime_ps": 68, "percent_of_heat": 4.6}, {"branch": 8, "at": "q = (1/11, 0, 0)", "equivalent_wavevectors": 6, "frequency_cm-1": 43, "speed_km_per_s": 4.1, "lifetime_ps": 22, "percent_of_heat": 4.5}, {"branch": 8, "at": "q = (1/11, 0, 1/3)", "equivalent_wavevectors": 12, "frequency_cm-1": 44, "speed_km_per_s": 3.3, "lifetime_ps": 17, "percent_of_heat": 4.1}, {"branch": 1, "at": "q = (1/11, 0, 0)", "equivalent_wavevectors": 6, "frequency_cm-1": 16, "speed_km_per_s": 1.9, "lifetime_ps": 62, "percent_of_heat": 3.0}, {"branch": 1, "at": "q = (1/11, 0, 1/3)", "equivalent_wavevectors": 12, "frequency_cm-1": 19, "speed_km_per_s": 2.1, "lifetime_ps": 31, "percent_of_heat": 2.8}, {"branch": 2, "at": "q = (0, 0, 1/3)", "equivalent_wavevectors": 2, "frequency_cm-1": 7, "speed_km_per_s": 1.9, "lifetime_ps": 520, "percent_of_heat": 2.5}, {"branch": 1, "at": "q = (0, 0, 1/3)", "equivalent_wavevectors": 2, "frequency_cm-1": 7, "speed_km_per_s": 1.9, "lifetime_ps": 520, "percent_of_heat": 2.5}], "heat_capacity_weighted_anharmonic_linewidth_percent_of_frequency": 3.6, "cubic_forces_at_classical_thermal_displacements_percent_of_harmonic": 20, "four_phonon_percent_of_heat_carrying_phonons_scattering": 9, "tunnelling_percent_of_conductivity": 4}, "structure": {"cell": {"a": 3.864, "c": 30.315}, "sites": [["Zn", "2b", "1/3", "2/3", 0], ["Zn", "2b", "1/3", "2/3", 0.2538], ["In", "2a", 0, 0, 0.3763], ["In", "2b", "1/3", "2/3", 0.6433], ["S", "2b", "1/3", "2/3", 0.1096], ["S", "2b", "1/3", "2/3", 0.3273], ["S", "2b", "1/3", "2/3", 0.5207], ["S", "2b", "1/3", "2/3", 0.7255], ["S", "2b", "1/3", "2/3", 0.919]], "relaxed_in": "r²SCAN+rVV10", "starting_structure": "a calculated one from the Materials Project"}, "ground_state": {"method": "r²SCAN+rVV10", "program": "dft", "energy_above_hull_meV_per_atom": 85, "magnetic_order": "none"}, "notes_on_the_results": {"notes": ["The conductivity would be 10% higher without four-phonon scattering, and 1% lower in the relaxation-time approximation.", "Our own correction for the longest sound waves, which phono3py's mesh samples poorly, gives 9% of the conductivity.", "The grains' walls are taken to scatter every phonon. The conductivity in grains includes 0.13 W/(m K) of tunnelling, which was calculated again with the walls' scattering added to the modes' widths. The values by axis within one grain include tunnelling.", "Tunnelling isn't calculated again for the mean values without four-phonon scattering and with one isotope of each element, but is held at 0.13 W/(m K).", "By the fitted force constants, the lowest optical mode at Γ is 19 cm⁻¹, moving the atoms mostly perpendicular to c, with 46% of its kinetic energy on In (32% on In1 and 15% on In2), 31% on S and 23% on Zn (19% on Zn2); and the lowest mode of the waves that double the cell, at A, is 11 cm⁻¹, moving the atoms mostly perpendicular to c, with 45% of its kinetic energy on In (23% on In1 and 22% on In2), 31% on S and 25% on Zn (13% on Zn2 and 12% on Zn1). Under 40 cm⁻¹ the fit can be off by tens of cm⁻¹, and can hide a weak instability. A mode can be low because its atoms are heavy, so these shares needn't show which atom is held most loosely.", "The fitted force constants give no imaginary phonon.", "Its harmonic spectrum, by frozen waves, leaves it unsettled whether any mode is imaginary.", "The remaining notes are on the crystal's structure and ground state.", "In r²SCAN+rVV10, a gap as narrow as this crystal's is often half the real one, or less."]}, "run_times": {"this_property": ["Drawing of randomly displaced supercells: 2 s on 4 vCPUs (AMD EPYC).", "r²SCAN+rVV10 single point, 82 runs: from 15 s (54 atoms, 16 k-points) to 1.8 min (90 atoms, 36 k-points) on 16 vCPUs, summing to 50 min.", "r²SCAN DFPT permittivity and Born charges with their ground state (18 atoms, 200 k-points, further k-points of its own for the field's response): 6 s on one H100 GPU.", "phono3py and FourPhonon, phonon Boltzmann transport with three-phonon scattering and randomly sampled four-phonon processes, after a fit of force constants to given forces (18 atoms, 363 three-phonon q-points): 4.4 min on 16 vCPUs (AMD EPYC).", "Together these used 14 vCPU-hours and 6 s of an H100."]}}